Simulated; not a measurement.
{"material": "amorphous Zr₅₆Y₃₁Ta₁₃ oxide", "family": "amorphous high-κ oxides", "design": {"base": "Zr", "second": "Y", "second_percent": 31, "third": "Ta", "third_percent": 13, "fourth": null, "fourth_percent": 0, "nitrogen": 0}, "nominal_atomic_percent": {"O": 65.64, "Ta": 4.47, "Y": 10.65, "Zr": 19.24}, "method": "One cell of this glass, which learned potentials quenched from the melt and DFT then relaxed. One cell's values scatter about the glass's. Springs kept the hot anions from pairing. So fast a quench leaves more disorder than a real glass has, and the composition may really crystallise or unmix. VASP then calculated the cells in r²SCAN+rVV10 at one k-point, without spin. A cell counts as relaxed if no force is over 0.15 eV/Å. A learned potential proposes how the ions follow a strain or a field, and directions in which it slides are pinned. That can leave one cell's modulus a fifth too high. The moduli are Voigt's averages, an upper bound. Neighbours are counted within 1.32 times the cation's usual distance to its three nearest anions, and their means are over the cations. The mean bond length averages each kind of bond's median. The formation energy is from the elements' crystals and molecules, whose runs had their own cutoff and k-meshes, with no correction. The electrons' responses are plain r²SCAN's. The spectrum is of independent electrons on a finer mesh, with the empty bands raised by HSE06's shift. Tauc's line is fitted where α is 30,000 to 200,000 per cm, and no gap is given where it ends well below the cells' lowest transitions. The index is at 633 nm, from ε∞ in a finite field, with that spectrum's dispersion.", "check_against_measurements": {"summary": "Against measurements on dense films and bulk glasses of oxides and oxynitrides, this method's mean error, and its root-mean-square error in a change, were: density 1% low and 5% (45 cases); Young's modulus 18% low and 21% (29 cases); index 1% high and 3% (34 cases); dielectric constant κ 3% low and 37% (76 cases); Tauc gap 13% low and 23% (31 cases, and 1 with no value). Over amorphous materials of all sorts, they were 1% high and 2% for 50 bond lengths, and 1% high and 13% for 53 coordination numbers. No formation energy or thermal conductivity was compared.", "properties": {"density": {"bar": "met", "least_change_taken_as_resolved": "12%"}, "Young's modulus": {"bar": "missed, with an error in a change of 21% (23% among films), against a bar of 11% and 64% for predicting no change", "least_change_taken_as_resolved": "26%"}, "refractive index": {"bar": "missed, with an error in a change of 4.1% among films, against a bar of 3.5% and 19% for predicting no change", "least_change_taken_as_resolved": "7%"}, "dielectric constant κ": {"bar": "missed, with an error in a change of 37% (45% among films), against a bar of 15% and 90% for predicting no change", "least_change_taken_as_resolved": "57%"}, "Tauc gap": {"bar": "missed, with an error in a change of 23%, against a bar of 9% and 39% for predicting no change", "least_change_taken_as_resolved": "26%"}, "mean bond length": {"bar": "missed, with an error in a change of 2.7% among films, against a bar of 2% and 22% for predicting no change", "least_change_taken_as_resolved": "4%"}, "mean coordination number": {"bar": "missed, with an error in a change of 13% (15% among films), against a bar of 10% and 69% for predicting no change", "least_change_taken_as_resolved": "17%"}}}, "known_limit": "In the comparison with measurements, five of nine films with much La or Zr had a calculated κ of 1.6 to 1.8 times the measured one, though two of LaLuO₃ had a third too little. So a rise in κ that comes from adding either may not be real.", "atoms_in_the_cell": {"O": 67, "Ta": 5, "Y": 11, "Zr": 19}, "density_g_per_cm3": 6.007, "youngs_modulus_gpa": 149.843, "mean_coordination": 6.514, "mean_bond_length_angstrom": 2.179, "formation_energy_ev_per_atom": -3.667, "bulk_modulus_gpa": 126.763, "shear_modulus_gpa": 57.5, "failures": [], "structure_from_the_learned_potential": {"cubic_cell_side_angstrom": 10.918, "positions_angstrom": {"O": [[6.033, 8.515, 0.538], [7.24, 7.707, 5.324], [8.134, 6.321, 10.743], [10.787, 7.81, 10.194], [4.348, 10.805, 7.097], [6.771, 7.506, 2.672], [4.693, 4.667, 4.544], [9.584, 10.863, 10.862], [9.672, 9.988, 4.97], [9.69, 3.099, 8.31], [7.376, 4.624, 5.255], [3.241, 1.559, 1.138], [7.31, 7.335, 8.085], [7.266, 2.198, 6.562], [7.555, 1.677, 9.725], [8.066, 10.877, 2.062], [4.509, 2.683, 6.839], [9.71, 5.565, 7.048], [6.31, 4.104, 0.225], [4.487, 4.908, 8.813], [5.621, 6.696, 9.915], [5.947, 10.431, 9.686], [2.469, 5.046, 6.855], [4.46, 10.344, 2.626], [4.975, 8.532, 8.131], [1.215, 6.955, 5.772], [1.775, 2.331, 6.494], [6.895, 5.013, 2.729], [1.78, 10.46, 7.048], [7.39, 2.263, 3.86], [2.558, 5.792, 3.775], [1.84, 2.343, 9.155], [9.897, 8.138, 1.706], [0.99, 6.329, 1.161], [5.075, 1.181, 4.766], [9.52, 5.494, 2.151], [3.088, 8.226, 0.893], [9.536, 10.841, 7.687], [4.596, 6.279, 1.58], [1.224, 3.923, 2.683], [6.974, 10.278, 4.375], [3.411, 4.137, 0.815], [3.344, 10.298, 9.607], [2.378, 7.731, 8.773], [2.455, 10.601, 4.569], [9.951, 4.197, 4.561], [1.404, 10.511, 1.199], [9.026, 2.739, 1.531], [6.026, 1.191, 0.984], [1.244, 8.352, 3.266], [0.41, 0.987, 3.182], [9.72, 7.33, 4.621], [1.949, 5.007, 9.458], [7.009, 10.373, 7.073], [4.662, 7.601, 4.152], [2.784, 2.251, 3.953], [5.03, 2.871, 2.575], [0.505, 1.952, 0.373], [10.375, 8.254, 7.474], [7.286, 4.463, 8.149], [3.311, 8.443, 6.199], [0.727, 10.722, 9.393], [4.437, 2.253, 9.704], [9.881, 1.943, 5.915], [10.255, 4.898, 10.425], [5.27, 6.229, 6.457], [8.134, 9.175, 9.809]], "Ta": [[6.342, 8.578, 9.502], [6.018, 5.823, 8.13], [9.897, 6.523, 0.499], [3.084, 9.334, 8.01], [4.946, 2.769, 0.574]], "Y": [[0.822, 6.295, 7.968], [8.403, 3.674, 10.027], [0.634, 2.665, 4.527], [0.369, 6.105, 3.562], [5.915, 1.183, 8.179], [1.126, 3.999, 0.381], [3.395, 6.326, 10.493], [0.845, 9.118, 5.362], [8.494, 8.843, 3.414], [5.566, 9.185, 5.906], [0.198, 1.447, 7.865]], "Zr": [[3.206, 6.471, 5.54], [3.065, 3.619, 8.135], [8.942, 7.282, 6.458], [2.217, 0.795, 10.425], [3.217, 1.02, 5.867], [10.079, 9.548, 9.173], [6.226, 6.219, 4.322], [2.515, 0.489, 2.737], [8.437, 0.303, 5.977], [3.307, 4.076, 2.945], [6.226, 0.746, 3.029], [10.154, 1.035, 1.529], [7.531, 0.083, 10.905], [8.515, 3.924, 3.121], [8.865, 3.676, 6.577], [4.68, 8.354, 2.158], [6.505, 6.145, 1.033], [5.842, 3.027, 5.194], [1.116, 8.468, 1.347]]}}, "structure_relaxed_by_dft": {"cubic_cell_side_angstrom": 10.902, "positions_angstrom": {"O": [[6.033, 8.51, 0.536], [7.215, 7.715, 5.319], [8.118, 6.287, 10.702], [10.786, 7.784, 10.163], [4.343, 10.796, 7.104], [6.753, 7.502, 2.669], [4.682, 4.669, 4.532], [9.581, 10.829, 10.838], [9.664, 9.954, 4.974], [9.673, 3.096, 8.3], [7.355, 4.62, 5.244], [3.24, 1.561, 1.15], [7.304, 7.311, 8.069], [7.259, 2.194, 6.552], [7.554, 1.669, 9.707], [8.072, 10.87, 2.057], [4.502, 2.681, 6.828], [9.675, 5.567, 7.043], [6.292, 4.095, 0.229], [4.467, 4.902, 8.812], [5.6, 6.698, 9.898], [5.942, 10.418, 9.667], [2.472, 5.05, 6.843], [4.462, 10.335, 2.638], [4.969, 8.518, 8.098], [1.194, 6.922, 5.739], [1.769, 2.351, 6.514], [6.881, 5.008, 2.724], [1.781, 10.474, 7.046], [7.39, 2.259, 3.862], [2.558, 5.798, 3.748], [1.832, 2.338, 9.167], [9.872, 8.121, 1.684], [0.994, 6.312, 1.144], [5.083, 1.159, 4.779], [9.511, 5.485, 2.136], [3.083, 8.221, 0.888], [9.513, 10.822, 7.677], [4.589, 6.267, 1.57], [1.224, 3.911, 2.688], [6.988, 10.274, 4.365], [3.413, 4.127, 0.818], [3.352, 10.27, 9.613], [2.382, 7.718, 8.753], [2.479, 10.582, 4.574], [9.935, 4.196, 4.562], [1.406, 10.496, 1.216], [9.027, 2.733, 1.538], [6.016, 1.18, 0.978], [1.219, 8.355, 3.254], [0.418, 0.998, 3.193], [9.687, 7.3, 4.603], [1.927, 4.992, 9.439], [6.996, 10.352, 7.058], [4.649, 7.6, 4.145], [2.793, 2.252, 3.977], [5.034, 2.854, 2.594], [0.501, 1.929, 0.38], [10.387, 8.248, 7.446], [7.261, 4.444, 8.125], [3.271, 8.442, 6.177], [0.737, 10.696, 9.386], [4.427, 2.24, 9.692], [9.872, 1.935, 5.905], [10.242, 4.869, 10.405], [5.253, 6.212, 6.444], [8.13, 9.154, 9.787]], "Ta": [[6.337, 8.565, 9.469], [5.995, 5.811, 8.12], [9.883, 6.502, 0.479], [3.088, 9.331, 8.0], [4.936, 2.753, 0.575]], "Y": [[0.813, 6.286, 7.949], [8.388, 3.676, 10.015], [0.64, 2.674, 4.541], [0.365, 6.095, 3.564], [5.915, 1.193, 8.169], [1.119, 3.973, 0.389], [3.368, 6.311, 10.482], [0.862, 9.1, 5.365], [8.489, 8.824, 3.402], [5.541, 9.218, 5.85], [0.191, 1.448, 7.869]], "Zr": [[3.202, 6.468, 5.519], [3.042, 3.616, 8.125], [8.921, 7.295, 6.446], [2.216, 0.784, 10.418], [3.213, 1.034, 5.874], [10.072, 9.528, 9.149], [6.218, 6.216, 4.321], [2.51, 0.494, 2.749], [8.424, 0.307, 5.956], [3.308, 4.077, 2.943], [6.221, 0.755, 3.026], [10.136, 1.009, 1.541], [7.528, 0.069, 10.883], [8.502, 3.924, 3.114], [8.848, 3.68, 6.566], [4.675, 8.352, 2.151], [6.494, 6.14, 1.028], [5.828, 3.024, 5.19], [1.107, 8.452, 1.33]]}}, "run_times": ["melt and quench on the learned potential PET-MAD-S 1.6 (with VASP's single points, to correct its pressure), 6 runs (96 to 102 atoms): 5,794 to 10,084 s each on 4 vCPUs (AMD EPYC).", "r²SCAN+rVV10 relaxation in VASP, 6 runs (96 to 102 atoms): 274 to 521 s each on 16 vCPUs (AMD EPYC, Intel Xeon).", "r²SCAN response to a field in VASP, 4 runs (96 to 102 atoms): 1,223 to 2,461 s each on 16 vCPUs (AMD EPYC, Intel Xeon).", "r²SCAN+rVV10 force constants in VASP, 4 runs (96 to 102 atoms): 375 to 675 s each on 16 vCPUs (AMD EPYC, Intel Xeon).", "r²SCAN+rVV10 elastic constants in VASP, 6 runs (96 to 102 atoms): 457 to 949 s each on 16 vCPUs (AMD EPYC, Intel Xeon).", "HSE06 levels in VASP, 4 runs (96 to 102 atoms): 182 to 414 s each on 16 vCPUs (AMD EPYC, Intel Xeon).", "r²SCAN optical spectrum in VASP, 4 runs (96 to 102 atoms): 471 to 1,036 s each on 16 vCPUs (AMD EPYC, Intel Xeon)."]}